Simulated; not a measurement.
{"formula": "Mg3Ag2Zn7", "space_group": "R-3m", "property": "optical response and colour of a metal", "method": {"name": "r²SCAN", "program": "dft", "known_error": "In our tests on 21 metals, its reflectance near 633 nm missed the measured one by 4 percentage points in the median, but by 19 to 28 in copper, TiN and AuAl₂, and in an earlier test by 38 in VN."}, "notes": ["The spectrum is that of independent particles, without local fields or spin–orbit coupling. The free electrons' damping isn't calculated, but taken as 0.1 eV. The transitions between bands are smeared by 0.1 eV, and their lifetimes, which would smooth peaks and dips, are left out.", "A reflectance is a flat surface's at normal incidence, and the colour is that of its mirror reflection in daylight. They and ε are means over polarisations. The film is free-standing and has that mean ε, and the sunlight is AM1.5G. The sphere is far smaller than the wavelength, and a value for a range is a mean over photon energy. The dip is the lowest clear local minimum from 390 to 750 nm, and its place is only rough.", "The lowest plasmon is taken as the first energy at which ε₁ rises through zero with an ε₂ under 2, or under 5 if that zero is sharp. The strongest peak of energy loss can lie far higher. Over 8 eV ε₁ often grazes zero, so the plasmon can be many eV wide, and another zero could have counted. Its energy hasn't been tested against measurement."], "structure": {"cell": {"a": 5.139, "c": 25.905}, "sites": [["Mg", "3a", 0, 0, 0], ["Mg", "6c", 0, 0, 0.1447], ["Ag", "6c", 0, 0, 0.3336], ["Zn", "3b", 0, 0, 0.5], ["Zn", "18h", 0.1649, 0.8351, 0.2465]], "relaxed_in": "r²SCAN", "starting_structure": "a calculated one from the Alexandria database"}, "values": {"unscreened_plasma_energy_of_free_electrons_eV": 5.44, "least_unscreened_plasma_energy_over_polarisations_eV": 5.07, "polarisation_of_plasmon_and_onset": "along c", "lowest_plasmon_eV": 10.83, "interband_onset_eV": null, "reflectance_percent": {"450 nm": 76, "550 nm": 75, "633 nm": 74, "650 nm": 74}, "permittivity_at_633_nm": {"ε1": -20, "ε2": 24}, "dip_in_reflectance": {"wavelength_nm": 620, "reflectance_percent": 73}, "interband_ε2": {"0.5 eV": 90, "0.75 eV": 81, "1 eV": 86, "1.25 eV": 61, "1.5 eV": 46, "2 eV": 24, "3 eV": 10, "5 eV": 2.2}, "plasmonic_quality_−ε1/ε2_at_633_nm": 0.83, "colour_CIELAB": {"L*": 89, "a*": -1, "b*": -1, "C*": 1}, "sunlight_absorbed_by_an_opaque_piece_percent": 23, "daylight_through_a_10_nm_film_percent": 15, "width_of_hyperbolic_range_eV": 0.0, "absorption_of_a_small_sphere_in_water_um2_per_um3": {"400 to 700 nm": 8.9, "700 to 1350 nm": 2.2}, "mean_interband_ε2_from_800_to_2500_nm": 73}, "ground_state": {"method": "r²SCAN", "program": "dft", "energy_above_hull_meV_per_atom": 18, "magnetic_order": "none"}, "notes_on_the_results": {"notes": ["The free electrons' plasma energy is 5.44 eV (5.1 across c and 6.1 along c). The plasmon is given for light polarised along c, where the crystal conducts best. With the transitions between bands, the lowest plasmon lies at 10.83 eV, where that polarisation's ε₁ rises through zero and ε₂, with the free electrons' part, is 0.88.", "For light polarised along c, the ε₂ of the transitions between bands is already over 1 at 0.3 eV, the lowest energy that is looked at, so no onset is given. A clear window, in which it stays under 1 just above the plasmon, is looked for only where the plasmon lies under 5 eV.", "At 633 nm, by axis, ε is −26 + 25i across c and −8.5 + 23i along c. Depending on the polarisation, it reflects 78% across c and 64% along c, a contrast of 15 points by the unrounded values.", "The absorption of a small sphere of it in water has no strong, clear peak between 0.5 and 5 eV, but rises to 176 μm² per μm³ by 5 eV. The sphere's plasmon needs ε₁ near −3.5 and a small ε₂.", "From 0.70 eV to 0.88 eV, ε₁ is negative for one polarisation and positive for another. But to count as hyperbolic it has to be larger in size than ε₂ in both, and no such range is 0.05 eV wide. Within that stretch it comes nearest at 0.78 eV, where ε is 2.8 + 96i across c and −36 + 74i along c."]}, "run_times": {"this_property": ["r²SCAN single point with independent-particle optics (12 atoms, 338 k-points, 169-point k-mesh for the optics, 138 bands, k·p interpolation between the k-points): 1.8 min on 4 vCPUs (AMD EPYC)."]}}